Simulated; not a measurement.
{"formula": "CaZn2Sn2", "space_group": "C2/m", "property": "orbital make-up of the electronic states", "method": {"name": "r²SCAN, with Löwdin's projections of the states", "program": "our DFT code", "known_error": "In our tests on 61 crystals, our DFT code and VASP agreed within 0.05 eV on a centre and 1 point on a share nine times in ten, but another choice of orbitals often changes a share by 10 to 60% of itself, and typically moves a centre by 0.1 eV, or by 0.3 for an early metal's d and 0.7 for a metal's p."}, "notes": ["Our DFT code projects the states on free atoms' orbitals, made orthogonal by Löwdin's method, and our own script averages over energy, so counts and shares are approximate.", "A shell's centre is the mean energy of the middle 80% of its filled states, over all its element's atoms, and its marks are the means around their 10% and 90% points. Its count includes its share of the bonds, so a formally empty shell has one too.", "In our tests against measurement (in arXiv:1505.05245 and arXiv:2007.11150), r²SCAN put the d states of Zn and Cd 1.6 to 3.2 eV too high.", "Energies are from the Fermi level, and states are counted down to −17 eV. A shell may have gaps between its marks, so its centre is a mean and needn't be a level. Weight in a distant band can pull a mark far out, and the centre too.", "Densities of states are of both spins, and are converged to about 5%, except beside narrow peaks and in dips. Those at the Fermi level are averaged over about 0.1 eV, so beside a steep edge they take in its tail.", "The rest of the states lies in shells that aren't named, such as most elements' outer s, or in no orbital, as between the atoms. Most metals' empty p shells aren't projected on, so their neighbours' counts and shares take in part of that weight.", "The empty d shell of Ca is projected on for the shares, and not for the counts.", "The d shell of Ca is wide enough to take in part of the neighbours' states, so its weight at the Fermi level can be too high.", "These states are calculated without spin–orbit coupling, which would split Sn 5p.", "The remaining notes are on the crystal's structure and ground state.", "r²SCAN puts grey tin, the reference for Sn, about 0.1 eV per atom too far below white tin, the metal (against the real difference in Mehl et al., arXiv:2010.07168). So a metal's formation energy can be about 0.1 eV too high for each Sn atom, as our fit to measured intermetallics also finds, with a wide scatter. That changes its energy above the hull only where elemental Sn is a competing phase."], "structure": {"cell": {"a": 6.529, "b": 6.421, "c": 6.374, "beta": 118.55}, "sites": [["Ca", "2a", 0, 0, 0], ["Zn", "4h", 0, 0.197, 0.5], ["Sn", "4i", 0.4271, 0, 0.7475]], "relaxed_in": "r²SCAN", "starting_structure": "a calculated one from the Alexandria database"}, "values": {"filled_shells": {"Zn 3d": {"electrons_per_atom": 10.0, "centre_eV": -8.01, "lower_mark_eV": -8.5, "upper_mark_eV": -7.7}, "Sn 5s": {"electrons_per_atom": 1.7, "centre_eV": -7.89, "lower_mark_eV": -10.1, "upper_mark_eV": -3.3}, "Sn 5p": {"electrons_per_atom": 3.7, "centre_eV": -3.04, "lower_mark_eV": -6.8, "upper_mark_eV": -1.0}}, "states_at_the_fermi_level_per_eV_per_atom": 0.085, "mean_states_per_eV_per_atom_in_ranges_from_the_fermi_level": {"−1.5 to 0 eV": 0.29, "−0.3 to 0 eV": 0.1, "0 to 0.3 eV": 0.074, "0 to 1.5 eV": 0.41}, "shares_at_the_fermi_level_percent": {"Sn 5p": 43, "Ca 3d": 16, "Sn 5s": 11, "Zn 3d": 1, "the rest": 30}, "states_at_the_fermi_level_per_eV_per_atom_of_its_element": {"Ca 3d": 0.066, "Zn 3d": 0.003, "Sn 5s": 0.023, "Sn 5p": 0.091}}, "ground_state": {"method": "r²SCAN", "program": "our DFT code", "energy_above_hull_meV_per_atom": 58, "magnetic_order": "none"}, "notes_on_the_results": {"notes": ["Within 1.5 eV of the Fermi level the density of states, per eV and atom and averaged over about 0.1 eV, is highest (0.66) at the upper end of that range. Within 1.5 eV of the Fermi level it is lowest (0.071) at +0.15 eV."]}, "run_times": {"this_property": ["Our DFT code, r²SCAN single point with density of states, 2 runs (5 atoms, 448 k-points, 2,700-point k-mesh for the density of states): 14 to 18 s each on 16 vCPUs (AMD EPYC).", "Of these, the runs added for the analysis of the shells (methods run: r²SCAN) used 3.7 vCPU-minutes.", "Of these, the runs added for the analysis of the Fermi level (methods run: r²SCAN) used 4.8 vCPU-minutes.", "A calculation may also rest on runs that weren't added for it."]}}